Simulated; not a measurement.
{"formula": "La4RhGe3", "space_group": "Pmm2", "property": "magnetic ground state among collinear orders", "method": {"name": "r²SCAN", "program": "dft", "known_error": "On metals with no moment on V to Ni or in an f shell in our tests, it told rightly whether a magnet has a net moment or is an antiferromagnet in 4 of 7, gave moments to 7 of 18 that have no magnetic order, and made weak magnets' moments several times too large. Its competing phases and elements may have used any of our builds. Put on one zero, their energies agreed within 0.13 meV per atom in nine of ten, but about one magnetic run in fifty ended in another state."}, "notes": ["The moments are spins alone, and a site's is that within a sphere whose radius is about 0.4 of its atom's shortest bond.", "A label such as La2 counts that element's sites, in the structure's order."], "caution": "Some of these results are doubtful; see the notes after them.", "structure": {"cell": {"a": 4.257, "b": 4.509, "c": 10.914}, "sites": [["La", "1a", 0, 0, 0], ["La", "1b", 0, 0.5, 0.467], ["La", "1c", 0.5, 0, 0.6984], ["La", "1d", 0.5, 0.5, 0.2016], ["Rh", "1a", 0, 0, 0.2546], ["Ge", "1b", 0, 0.5, 0.7636], ["Ge", "1c", 0.5, 0, 0.4002], ["Ge", "1d", 0.5, 0.5, 0.9173]], "relaxed_in": "r²SCAN", "starting_structure": "a calculated one from the Alexandria database"}, "values": {"magnetic_order": "ferromagnetic", "kind_of_order_is_decided_in_this_method": false, "net_moment_μB_per_formula_unit": 0.76, "magnetisation_T": 0.042, "site_moments_μB": {"La2": 0.12, "La3": 0.13}, "spin_polarisation_at_fermi_level_percent": -13, "list_of_orders": [{"order": "parallel spins", "energy_meV_per_magnetic_atom": 0}, {"order": "no moments", "energy_meV_per_magnetic_atom": 18.9}]}, "ground_state": {"method": "r²SCAN", "program": "dft", "energy_above_hull_meV_per_atom": 101}, "notes_on_the_results": {"notes": ["By their coarse meshes of k-points, the list's energies can be several meV off.", "The polarisation is averaged over about 0.1 eV, and is negative since it favours the minority spin.", "The magnetic order is undecided, since a rougher run with opposed spins, which are slight within the atomic spheres, ended near or below parallel spins and wasn't followed up. The values are for the lowest of the other states. DFT often gives a metal weak moments that the real one lacks, so this one's may not be real.", "No state is clearly lower than this one, of those found from seven collinear starts. The list's distances and energies, per magnetic atom, are from rougher runs with fewer k-points, on the structure relaxed from parallel spins. With the two compared states relaxed and with the full k-points, the best other state lies 16.3 meV per magnetic atom higher. One rougher run, whose opposed spins are slight within the atomic spheres, ended 0.2 meV per magnetic atom above parallel spins, and isn't counted among the other states. So parallel spins may lead by less or not at all. The atoms that count as magnetic here are half of the La."]}}